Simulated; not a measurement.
{"formula": "Sr2AuZn2", "space_group": "Amm2", "property": "orbital make-up of the electronic states", "method": {"name": "r²SCAN, with Löwdin's projections of the states", "program": "our DFT code", "known_error": "In our tests on 61 crystals, our DFT code and VASP agreed within 0.05 eV on a centre and 1 point on a share nine times in ten, but another choice of orbitals often changes a share by 10 to 60% of itself, and typically moves a centre by 0.1 eV, or by 0.3 for an early metal's d and 0.7 for a metal's p."}, "notes": ["Our DFT code projects the states on free atoms' orbitals, made orthogonal by Löwdin's method, and our own script averages over energy, so counts and shares are approximate.", "A shell's centre is the mean energy of the middle 80% of its filled states, over all its element's atoms, and its marks are the means around their 10% and 90% points. Its count includes its share of the bonds, so a formally empty shell has one too.", "In our tests against measurement (in arXiv:1505.05245 and arXiv:2007.11150), r²SCAN put the d states of Zn and Cd 1.6 to 3.2 eV too high.", "Energies are from the Fermi level, and states are counted down to −12 eV, or −17 for Zn 3d. A shell may have gaps between its marks, so its centre is a mean and needn't be a level. Weight in a distant band can pull a mark far out, and the centre too.", "Densities of states are of both spins, and are converged to about 5%, except beside narrow peaks and in dips. Those at the Fermi level are averaged over about 0.1 eV, so beside a steep edge they take in its tail.", "The empty d shell of Sr is projected on for the shares, and not for the counts.", "The d shell of Sr is wide enough to take in part of the neighbours' states, so its weight at the Fermi level can be too high.", "These states are calculated without spin–orbit coupling, which would split Au 5d."], "caution": "Some of these results are doubtful; see the notes after them.", "structure": {"cell": {"a": 4.249, "b": 4.402, "c": 14.283}, "sites": [["Sr", "2a", 0, 0, 0], ["Sr", "2a", 0, 0, 0.2527], ["Au", "2b", 0.5, 0, 0.43], ["Zn", "2b", 0.5, 0, 0.6259], ["Zn", "2b", 0.5, 0, 0.8196]], "relaxed_in": "r²SCAN", "starting_structure": "a calculated one from the Alexandria database"}, "values": {"filled_shells": {"Au 5d": {"electrons_per_atom": 9.8, "centre_eV": -4.86, "lower_mark_eV": -5.5, "upper_mark_eV": -4.3}, "Zn 3d": {"electrons_per_atom": 10.0, "centre_eV": -7.4, "lower_mark_eV": -7.7, "upper_mark_eV": -7.2}}, "states_at_the_fermi_level_per_eV_per_atom": 0.68, "mean_states_per_eV_per_atom_in_ranges_from_the_fermi_level": {"−1.5 to 0 eV": 0.42, "−0.3 to 0 eV": 0.62, "0 to 0.3 eV": 0.67, "0 to 1.5 eV": 0.67}, "shares_at_the_fermi_level_percent": {"Sr 4d": 53, "Au 5d": 2, "the rest": 45}, "states_at_the_fermi_level_per_eV_per_atom_of_its_element": {"Sr 4d": 0.9, "Au 5d": 0.06, "Zn 3d": 0.006}}, "ground_state": {"method": "r²SCAN", "program": "our DFT code", "energy_above_hull_meV_per_atom": 69, "magnetic_order": "none"}, "notes_on_the_results": {"notes": ["Within 1.5 eV of the Fermi level the density of states, per eV and atom and averaged over about 0.1 eV, is highest (0.78) at +1.30 eV. Within 1.5 eV of the Fermi level it is lowest (0.24) at the lower end of that range.", "The rest of the states lies in shells that aren't named, such as most elements' outer s, or in no orbital, as between the atoms. At the Fermi level it is so large that the named shells are a poor description. Most metals' empty p shells aren't projected on, so their neighbours' counts and shares take in part of that weight.", "The remaining notes are on the crystal's structure and ground state.", "Another structure of this formula, one from Alexandria in space group C2/m, lies 42 meV per atom below the crystal."]}, "run_times": {"this_property": ["Our DFT code, r²SCAN single point with density of states, 2 runs (5 atoms, 9×9×9 k-mesh, 16×16×16 k-mesh for the density of states): 25 to 40 s each on 16 vCPUs.", "Of these, the runs added for the analysis of the shells (methods run: r²SCAN) used 11 vCPU-minutes.", "Of these, the runs added for the analysis of the Fermi level (methods run: r²SCAN) used 6.7 vCPU-minutes.", "A calculation may also rest on runs that weren't added for it."]}}